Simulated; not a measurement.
{"formula": "PbLuF5", "space_group": "C2/c", "property": "band gap", "method": {"name": "HSE06, without phonons or spin–orbit coupling, but for the values that name the coupling", "program": "dft", "known_error": "In our tests on ten halides of Tl or Pb, HSE06 without spin–orbit coupling missed the measured gap by 0.3 eV on average, either way."}, "notes": ["HSE06's band edges were sought on its k-mesh, at points where the ground state's bands lie at or near their edges, and where its own levels pointed to a narrower gap. So a place that symmetry doesn't fix is usually taken from those bands, and is only rough.", "The change that spin–orbit coupling makes to the gap is from HSE06 made self-consistent with it.", "In our tests on five halides of Tl or Pb, HSE06's gap with the coupling was 0.4 to 1.0 eV narrower than the measured one.", "Coordinates of k are in the reciprocal axes of the conventional cell."], "values": {"band_gap_eV": 6.52, "gap_type": "indirect", "valence_top_at": "near k = (0.42, 0.94, 0.44)", "conduction_bottom_at": "near k = (0.02, 1, 0.36)", "least_direct_gap_eV": 6.75, "least_direct_gap_at": "near k = (0.03, 1, 0.35)", "band_gap_with_spin_orbit_eV": 6.02, "least_direct_gap_with_spin_orbit_eV": 6.25}, "structure": {"cell": {"a": 4.274, "b": 15.666, "c": 5.698, "beta": 93.03}, "sites": [["Pb", "4e", 0, 0.1748, 0.25], ["Lu", "4e", 0, 0.4254, 0.25], ["F", "4e", 0, 0.8801, 0.25], ["F", "8f", 0.0097, 0.3128, 0.0072], ["F", "8f", 0.2304, 0.4641, 0.5967]], "relaxed_in": "r²SCAN", "starting_structure": "a calculated one, made by putting other elements into a structure from the Materials Project or the Crystallography Open Database and relaxing it with the learned potential PET-OMat"}, "ground_state": {"method": "r²SCAN", "program": "dft", "energy_above_hull_meV_per_atom": 12, "band_gap_eV": 5.56, "band_gap_with_spin_orbit_eV": 4.91, "magnetic_order": "none"}, "run_times": {"this_property": ["HSE06 single point with band energies, 2 runs (14 atoms, 36 k-points): 20 s (bands at 4 k-points) and 25 s (bands at 8 k-points) on 16 vCPUs (AMD EPYC).", "HSE06+SOC single point with band energies (14 atoms, 36 k-points, bands at 4 k-points): 1.9 min on 16 vCPUs (AMD EPYC).", "Together these used 42 vCPU-minutes."]}}